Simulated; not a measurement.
{"formula": "MoO3", "space_group": "Pnma", "property": "point defect", "of": {"defect": "interstitial Li"}, "method": {"name": "DD-RSH-CAM supercell at one k-point, with the atoms relaxed from where r²SCAN+rVV10 left them after a search in PBEsol, and corrected for its size, with r²SCAN+rVV10's changes of energy in a larger supercell of 256 atoms", "program": "VASP 6.6.1, with our DFT code for the band gap and the permittivities, and pydefect 0.10.1 for the correction", "known_error": "This sort of defect wasn't checked systematically, but donors' levels deeper than 0.1 eV were 0.4 eV from measured ones on average, and anion vacancies' 0.2 eV; those tests had no larger supercell and no relaxation in the hybrid."}, "notes": ["Charges from +1 to −1 were calculated, in a supercell of 128 atoms whose images lie 10.7 Å apart. There, at one mean-value k-point, away from Γ, VASP relaxed 18 defect structures with PBEsol, and then, with r²SCAN+rVV10, the best at each charge that the defect held. A relaxation stops, often at its first step in the second functional, once it is predicted to gain under 4 meV more in the first or 8 meV in the second, and that gain is counted. One that runs out of steps may have up to 50 meV left. The size correction (after Kumagai and Oba) uses a static permittivity of 7 to 29 by axis.", "A charge more negative than 0 would be unusual for this defect, and isn't counted.", "Only its likeliest places were calculated, so a lower one may have been missed. Only the nearest neighbours are listed, so longer bonds may be left out.", "The remaining notes are on the crystal's structure and ground state.", "A real form can lie above another if it is made at high pressure or temperature. DFT can also misrank two forms, as r²SCAN puts rutile above anatase, and hcp Co above bcc.", "The gap in r²SCAN+rVV10 is typically 20 to 30% too narrow, by our tests."], "caution": "Some of these results are doubtful; see the notes after them.", "values": {"host_band_gap_eV": 4.67, "stable_charges": [1, 0], "further_charges_may_be_stable": true, "transition_levels": [{"charges": "+1/0", "above_valence_band_eV": 3.82, "below_conduction_band_eV": 0.86}], "capture_of_a_carrier": {"charge_before": 0, "captures": "hole", "zero_phonon_line_eV": 3.82, "relaxation_energy_eV": 1.01, "mean_phonon_energy_meV": 85, "huang_rhys_factor": 11.9, "classical_barrier_to_nonradiative_capture_eV": 1.97, "emission_peak_if_radiative_eV": 2.81, "emission_width_at_300_K_eV": 0.71}}, "structure": {"cell": {"a": 13.767, "b": 3.677, "c": 3.906}, "sites": [["Mo", "4c", 0.105, 0.25, 0.0779], ["O", "4c", 0.0889, 0.25, 0.5206], ["O", "4c", 0.2256, 0.25, 0.0345], ["O", "4c", 0.4338, 0.25, 0.4999]], "relaxed_in": "r²SCAN+rVV10", "starting_structure": "a measured one from the Crystallography Open Database"}, "ground_state": {"method": "r²SCAN+rVV10", "program": "our DFT code", "energy_above_hull_meV_per_atom": 24, "magnetic_order": "none"}, "notes_on_the_results": {"notes": ["VASP then relaxed the perfect cell and four of the defect's structures in DD-RSH-CAM, on the same lattice but without dispersion forces. The perfect cell's atoms moved by up to 0.11 Å, which gained 3.14 eV, and the defect's structures were given the same moves beforehand. The valence-band top is the perfect cell's highest level, moved by r²SCAN's step from its k-point to the true top. The gap of 4.67 eV is DD-RSH-CAM's by our DFT code on r²SCAN's structure, plus the 0.50 eV by which relaxing widened it at the cell's k-point. DD-RSH-CAM's share of exact exchange falls from 100% at short range to 20% at long range, which is the inverse of the crystal's electronic permittivity, and is half way between at 0.3 Å. Where a band edge is made of d levels whose shell isn't full, DD-RSH-CAM's gap can be far too wide: by 1 to 3 eV in the monoxides from MnO to NiO (Liu et al., 2020, J. Phys.: Condens. Matter 32, 015502). In our tests it is 0.7 eV too wide in TiO₂, whose shell is empty, and in LiCoO₂, whose cobalt has no moment, it is 6.5 eV where HSE06 gives 4.2.", "With r²SCAN+rVV10, VASP also relaxed the states that are stable or nearly so in a larger supercell, of 256 atoms whose images lie 15.6 Å apart, and corrected them likewise. That changed their energies by +0.02 eV at +1 and +0.04 eV at 0. DD-RSH-CAM wasn't run in that cell, and its energies at those charges are given the same changes.", "As the Fermi level rises through the gap, the defect's charge seems to go from +1 to 0, then −1. (+1/0) lies 3.82 eV above the valence-band top and 0.86 eV below the conduction-band bottom. (0/−1) isn't settled, and came out 4.64 eV above the valence-band top and 0.04 eV below the conduction-band bottom.", "Counting from the valence-band top, the study from r²SCAN+rVV10's energies, in HSE06's gap of 3.3 eV, has (+1/0) at 2.71 eV. That puts (+1/0) 0.57 eV below HSE06's conduction-band bottom. That study's energy at a charge of 0 isn't plain r²SCAN's, whose self-interaction tends to spread a carrier. The trapped electron's energy is taken from its orbital, as calculated in the same structure without that carrier. Not all of that study's levels are settled.", "At a charge of +1, it has 5 O at 1.92 to 2.00 Å. At a charge of 0, with one unpaired electron and 64% of the atoms' spin on one Mo, it has 5 O at 1.92 to 1.95 Å. At a charge of −1, it has 5 O at 1.87 to 1.96 Å.", "The defect's own relaxation in DD-RSH-CAM gained 0.04 eV at +1, 0.25 eV at 0 and 0.14 eV at −1. With self-interaction taken out, the study in r²SCAN traps an electron 0.57 eV from the conduction-band bottom, at a charge of 0. Methods can differ by half an eV or more on such a carrier, even on one structure.", "At a charge of 0 the defect can capture a hole from the valence-band top, which frees 3.82 eV. The atoms then move, by 2.7 amu^½ Å in mass-weighted distance, and give 1.01 eV to phonons, so the emission peaks at 2.81 eV. Of that relaxation, 0.15 eV is the correction for the cell's size, mostly for the ions' polarisation beyond it. The motion and its forces are only those within the cell. By the forces that set off that motion, the phonons' mean energy is 85 meV, and so the Huang–Rhys factor is 12. That makes the band 0.69 eV wide at half its height in the cold, and 0.71 eV at 300 K. The two states' parabolas cross 2.0 eV up, which is the classical barrier to capture without light. Any error in DD-RSH-CAM's gap passes into these energies. Stiff modes rule the phonons' mean energy, so the Huang–Rhys factor is a lower bound. This hybrid's light wasn't checked against measurement.", "At a charge of +1 at least one starting structure didn't settle, or rearranged the whole cell, and is left out. At a charge of −1 the defect has more electrons than its kind usually holds. The extra electrons may be trapped on the host's atoms beside it, and no run shows whether they would be lower if trapped far away.", "No starting structure put a second electron into the first one's distortion, so a state with two may lie lower than any here, which would deepen its level or add one.", "The remaining notes are on the crystal's structure and ground state.", "The crystal lies 24 meV per atom above another structure of this formula, in space group P2_1/c."]}, "run_times": {"this_property": ["Our DFT code, r²SCAN DFPT permittivity and Born charges with their ground state (16 atoms, 50 k-points, further k-points of its own for the field's response): 13 s on 16 vCPUs (AMD EPYC).", "Our DFT code, RPA@r²SCAN dielectric matrix at one q-point with its ground state (16 atoms, 4 k-points, 825 empty bands, 150 eV screening cutoff): 14 s on 16 vCPUs (AMD EPYC).", "Our DFT code, DD-RSH-CAM single point (16 atoms, 50 k-points): 38 s on 16 vCPUs (AMD EPYC).", "Our DFT code, DD-RSH-CAM's screened stand-in single point with band energies (16 atoms, 50 k-points, bands at 5 k-points): 81 s on 16 vCPUs (AMD EPYC).", "Our DFT code, r²SCAN single point, 2 runs (16 atoms): 12 s (50 k-points) and 14 s (196 k-points) on 4 vCPUs (Intel Xeon).", "Our DFT code, r²SCAN single point with band energies, 3 runs (16 atoms): from 7 s (50 k-points, bands at 8 k-points) to 12 s (120 k-points, bands at 4 k-points) on 4 vCPUs, summing to 29 s.", "Our DFT code, HSE06 single point with band energies (16 atoms, 50 k-points, bands at 5 k-points): 41 s on 16 vCPUs (AMD EPYC).", "Our DFT code, r²SCAN DFPT Γ-point phonons, permittivity and Born charges with their ground state (16 atoms, 50 k-points, further k-points of its own for the field's response): 2.6 min on 4 vCPUs (Intel Xeon Platinum 8488C).", "pydefect, finite-size charge corrections, 30 runs: 2 to 7 s each on 4 vCPUs, summing to 93 s.", "Its runs, timed or not, include those on the perfect crystal, and the semilocal search for the defect's structures."]}}